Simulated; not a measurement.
{"formula": "CoNiIr2", "space_group": "I-4m2", "property": "Mössbauer parameters", "of": {"nucleus": "193Ir"}, "method": {"name": "r²SCAN", "program": "our DFT code", "known_error": "These runs use our DFT code's usual PAW data, as the ground state did."}, "notes": ["The hyperfine field rests on the calculated magnetic order, leaves out its orbital and dipolar parts, which can be as large, and isn't given as a value. It has hardly been tested at this nucleus, and may be several times off.", "Spin–orbit coupling is left out, which can move the gradients at and beside Ir. In our tests it moved some heavy elements' by next to nothing, and Bi's in Bi₂Se₃ by over half.", "The gradients are those of the magnetic state, whose order, uneven filling of the orbitals or slight distortion can give a site a gradient or an asymmetry that the structure's symmetry forbids.", "The remaining notes are on the crystal's structure and ground state.", "r²SCAN puts the magnetic metals Cr, Fe and Co too low in energy beside many of their compounds, so one that has been made can seem unstable, most of all where that element is among its competing phases.", "r²SCAN can give a metal moments that are too large, or that the real one lacks, and can choose the wrong order."], "values": {"sites": {"Ir1": {"isomer_shift_mm_per_s": 0.78, "quadrupole_splitting_mm_per_s": -0.63, "Vzz_1e21_V_per_m2": -4.07, "asymmetry": 0.02, "Vzz_axis": "along c", "contact_hyperfine_field_T": null}, "Ir2": {"isomer_shift_mm_per_s": 0.74, "quadrupole_splitting_mm_per_s": -0.41, "Vzz_1e21_V_per_m2": -2.6, "asymmetry": 0.29, "Vzz_axis": "along c", "contact_hyperfine_field_T": null}}, "mean_isomer_shift_mm_per_s": 0.76}, "structure": {"cell": {"a": 3.661, "c": 7.478}, "sites": [["Co", "2a", 0, 0, 0], ["Ni", "2c", 0, 0.5, 0.25], ["Ir", "2b", 0, 0, 0.5], ["Ir", "2d", 0, 0.5, 0.75]], "relaxed_in": "r²SCAN", "starting_structure": "a calculated one from the Alexandria database"}, "ground_state": {"method": "r²SCAN", "program": "our DFT code", "energy_above_hull_meV_per_atom": 35, "magnetic_order": "antiferromagnetic"}, "repeats": [{"of": "a Mössbauer calculation", "report": ["Where the record gives no value, any figure that this repeat has for it isn't a value either.", "Mössbauer parameters of ¹⁹³Ir, by VASP in r²SCAN, for the crystal at rest. Every atom is held where it was in our DFT code's calculation of the quadrupole splitting.", "Ir1: quadrupole splitting −1.01 mm/s, from Vzz = −6.53 along c and η = 0.04.", "Ir2: quadrupole splitting −0.81 mm/s, from Vzz = −5.21 along c and η = 0.16.", "Vzz is in 10²¹ V/m², and the splitting is for Q = +751 mb.", "Spin–orbit coupling is left out, which can move the gradients at and beside Ir.", "By ABINIT in r²SCAN, with every atom held where it was in our DFT code's calculation, the isomer shift of ¹⁹³Ir is +0.73 mm/s at Ir1 and +0.68 mm/s at Ir2, with a mean of +0.71. ABINIT freezes the core electrons, so it has a straight-line calibration of its own, which misses 7 measured sites by 0.18 mm/s on average.", "ABINIT's shift is for our DFT code's structure, and comes from a line of its own, fitted to nearly the same measured crystals. The number of sites follows from the structure, which the repeat holds, so it isn't checked.", "In our repeats of about 150 crystals, VASP's gradients of over 10²¹ V/m² at Os to Hg differed in size from those of our DFT code by a median 19%, and were the larger four times in five."]}], "notes_on_the_results": {"notes": ["The parameters are for atoms at rest. Velocities are for the γ ray of 73 keV. The splitting has the sign of eQVzz, for the ground level's tabulated quadrupole moment Q of +751 mb (Stone, IAEA, INDC(NDS)-0833, 2021). A site's number counts its element's sites in the structure's order.", "At Ir1 the calculation gives a contact hyperfine field of size 10.8 T.", "At Ir2 the calculation gives a contact hyperfine field of size 7.3 T.", "By Löwdin's projections in our DFT code, Ir1's d orbitals hold 7.96 electrons, and dxy + dx²−y² − (dxz + dyz)/2 − dz² is +0.07, with z along the axis of Vzz; Ir2's d orbitals hold 7.94 electrons, and dxy + dx²−y² − (dxz + dyz)/2 − dz² is +0.08, with z along the axis of Vzz. These counts move charge from anions to cations, so they compare only between sites with like neighbours, and to about 0.03 electron. A positive imbalance makes Vzz more positive, but uneven p orbitals, which aren't counted, often outweigh it.", "The isomer shift is against Ir metal, from the density at the nucleus by a straight line that is fitted to the measured shifts of 7 sites. So few sites make the known error itself unsure, and five of them are complex ions, which we calculated in salts of our own choice."]}, "run_times": {"this_property": ["Our DFT code, r²SCAN single point with electric field gradients (8 atoms, 4,200 k-points, spin-polarised): 4.6 min on 16 vCPUs (Intel Xeon).", "Our DFT code, r²SCAN single point with electric field gradients on a coarser k-mesh as a check (8 atoms, 2,304 k-points, spin-polarised): 3.2 min on 16 vCPUs (Intel Xeon).", "Our DFT code, r²SCAN single point (8 atoms, 882 k-points, spin-polarised): 2.5 min on 16 vCPUs (AMD EPYC).", "Together these used 2.7 vCPU-hours."]}}